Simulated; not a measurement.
{"property": "segregation of a dopant, solute or vacancy to a planar fault", "host": "Ru", "host_structure": "fcc", "fault": "intrinsic stacking fault on (1 1 1)", "guest": "Os on a site of Ru", "series": ["Guests on sites of Ru at the intrinsic stacking fault on (1 1 1) in fcc Ru"], "definition": "A segregation energy is that of the cell with the guest at a site, less that with it at the reference, 12.0 Å from the fault's middle. A negative one means that the fault binds the guest.", "method": "r²SCAN in VASP 6.6.1, with plane waves and PAW, in a fixed periodic cell of 132 sites, in which the faults lie 24 Å apart and the guest 9.3 Å from its images. The learned potential PET-MAD, which knows no charge, relaxed 15 starts, with the guest or its neighbours pushed off each site. r²SCAN relaxed every atom, from each ideal site, with no shake to break a start's symmetry. It took the PAW files Ru and Os_sv_GW, and our own optimiser moved the atoms. Any Bader charges are critic2's, on VASP's grid, and any moments are within the PAW spheres. The plane waves had a cutoff of 400 eV, with Gaussian smearing of 0.2 eV, and energies are taken to zero width. It was relaxed on 4×4×1 k-points, and its energy is on 7×7×2. Each final structure was run with and without spin, on the coarser mesh, and the lower state kept. PBEsol and RPBE repeated the main sites as single points on r²SCAN's structures, at 400 and 400 eV. The structures were scaled by 0.993 for PBEsol and 1.009 for RPBE, which brings the pure host to that functional's own volume. There is no spin–orbit coupling, and no vibration or temperature. Neighbours are listed out to 3.27 Å, or to 1.22 times the nearest one's distance if that is more. The clean fault's and the perfect crystal's values are from smaller cells, with their own meshes and cutoffs.", "known_errors": "No segregation energy has been checked directly. The changes that they imply in an intrinsic fault's energy missed their check against four measured alloys of Cu and Ag, with 5 to 10% of solute: all fell, as measured, but the median error was 75% (8 mJ/m²), and the three of Cu fell too far. Wider or longer cells, or denser k-meshes, moved the energies of ten substitutional solutes in nonmagnetic elemental metals by 0.005 eV (5%) on average, and at most by 0.02. Larger cells weren't tried in compounds. A search with three times the starts and no symmetry changed one of 13 cases drawn at random, none of them an interstitial, by over 0.01 eV. That was Ni in TiN, by 0.06, which can leave its site in several directions. A metal's expansion is an estimate, corrected by the finer mesh's stress and a guessed stiffness, and can differ by 0.05 Å from its relaxed structure's. Any checks and tests that are quoted were made in another program, our DFT code, on like cells. On six nonmagnetic solutes in metals, the two programs' segregation energies differed on average by 0.005 eV (6%) in r²SCAN, and 0.006 (9%) in PBEsol and RPBE.", "segregation_energy_on_the_site_nearest_the_fault's_middle_eV": {"r2SCAN": -0.012, "PBEsol": 0.001, "RPBE": -0.007}, "agreement": "A method is within 0.01 of zero, so the sign is unsure. They span 0.013, or 195% of their mean size.", "sites": [{"height_ang": -1.05, "segregation_energy_eV": {"r2SCAN": -0.012, "PBEsol": 0.001, "RPBE": -0.007}, "r2SCAN": {"without_the_guest": {"stacking": "hexagonal", "neighbours_ang": "3 Ru at 2.614, 3 Ru at 2.658, 6 Ru at 2.677"}, "neighbours_ang": "3 Ru at 2.616, 3 Ru at 2.655, 6 Ru at 2.679", "move_off_the_site_ang": 0.0, "bader_charge_e": 0.0, "segregation_on_the_coarser_mesh_eV": -0.009}}, {"height_ang": -3.22, "segregation_energy_eV": {"r2SCAN": 0.013, "PBEsol": 0.013, "RPBE": 0.012}, "r2SCAN": {"without_the_guest": {"stacking": "cubic", "neighbours_ang": "3 Ru at 2.658, 6 Ru at 2.677, 3 Ru at 2.696"}, "neighbours_ang": "3 Ru at 2.662, 6 Ru at 2.676, 3 Ru at 2.690", "move_off_the_site_ang": 0.01, "bader_charge_e": -0.1, "segregation_on_the_coarser_mesh_eV": 0.007}}, {"height_ang": -5.43, "segregation_energy_eV": {"r2SCAN": 0.014}, "r2SCAN": {"without_the_guest": {"stacking": "cubic", "neighbours_ang": "3 Ru at 2.666, 6 Ru at 2.677, 3 Ru at 2.696"}, "neighbours_ang": "3 Ru at 2.665, 6 Ru at 2.675, 3 Ru at 2.692", "move_off_the_site_ang": 0.0, "bader_charge_e": -0.1, "segregation_on_the_coarser_mesh_eV": 0.01}}, {"height_ang": -9.79, "segregation_energy_eV": {"r2SCAN": 0.002}, "r2SCAN": {"without_the_guest": {"stacking": "cubic", "neighbours_ang": "9 Ru at 2.676, 3 Ru at 2.682"}, "neighbours_ang": "9 Ru at 2.674, 3 Ru at 2.680", "move_off_the_site_ang": 0.0, "bader_charge_e": -0.1, "segregation_on_the_coarser_mesh_eV": -0.003}}, {"height_ang": -11.97, "role": "the reference", "stands_at_eV": 0.0, "r2SCAN": {"without_the_guest": {"stacking": "cubic", "neighbours_ang": "12 Ru at 2.676"}, "neighbours_ang": "12 Ru at 2.676", "move_off_the_site_ang": 0.0, "bader_charge_e": -0.1}}], "change_in_the_fault's_energy_for_each_percent_of_those_sites_mJ_per_m2": {"about": "It's an estimate for dilute guests spread at random, with no segregation. One part sums the energies on the 6 atomic planes of Ru nearest the fault, and is uncertain by about 0.8, from the reference alone. The other is from the fault's own stress, as each per cent changes the lattice by +0.015%, taken as alike along all axes.", "r2SCAN": -0.3, "its_parts": {"from_the_sites": 0.8, "from_the_lattice": -1.0}}, "relaxation_volume_at_the_reference_from_the_cell's_pressure_r2SCAN_ang3": 0.6, "clean_fault_r2SCAN": {"energy_mJ_per_m2": -605, "expansion_along_the_normal_ang": -0.1, "volume_for_each_site_ang3": 13.51}, "perfect_crystal_r2SCAN": {"space_group": "Fm-3m (225)", "unstrained_cell_to_which_the_indices_refer": {"a_ang": 3.786, "b_ang": 3.786, "c_ang": 3.786, "alpha": 90.0, "beta": 90.0, "gamma": 90.0}, "bulk_modulus_at_fixed_shape_and_sites_GPa": 333}, "structures_r2SCAN": {"about": "The atoms are those nearest the guest, in Å from it, with z along the fault's normal.", "cell_ang": [[8.031, -4.637, 0.0], [0.0, 9.273, 0.0], [0.0, 0.0, 23.945]], "at_a_height_of_-1.05_ang": ["Os 0.000 0.000 0.000", "Ru 1.341 0.774 2.109", "Ru 0.000 -1.548 2.109", "Ru -1.341 0.774 2.109", "Ru 1.339 0.773 -2.158", "Ru 0.000 -1.546 -2.158", "Ru -1.339 0.773 -2.158", "Ru 1.337 2.322 0.001", "Ru 2.679 -0.003 0.001", "Ru -1.342 -2.319 0.001", "Ru 1.342 -2.319 0.001", "Ru -2.679 -0.003 0.001", "Ru -1.337 2.322 0.001", "Ru -2.677 -1.546 2.113", "Ru 2.677 -1.546 2.113", "Ru 0.000 3.092 2.113", "Ru -2.680 -1.547 -2.166", "Ru 2.680 -1.547 -2.166", "Ru 0.000 3.095 -2.166", "Ru 0.000 0.000 4.270", "Ru 2.677 3.091 2.110", "Ru 4.015 0.773 2.110", "Ru -1.338 -3.864 2.110", "Ru 1.338 -3.864 2.110", "Ru -4.015 0.773 2.110", "Ru -2.677 3.091 2.110", "Ru 1.339 -3.864 -2.159", "Ru -2.677 3.092 -2.159", "Ru -1.338 -0.773 -4.367", "Ru 0.000 1.545 -4.367"], "at_the_reference": ["Os 0.000 0.000 0.000", "Ru 1.338 0.773 -2.185", "Ru 1.338 2.317 0.000", "Ru 2.676 0.000 0.000", "Ru -1.338 -0.773 2.185", "Ru -1.338 -2.317 0.000", "Ru 1.338 -0.773 2.185", "Ru 0.000 -1.545 -2.185", "Ru 1.338 -2.317 0.000", "Ru -2.676 0.000 0.000", "Ru 0.000 1.545 2.185", "Ru -1.338 0.773 -2.185", "Ru -1.338 2.317 0.000", "Ru 2.680 1.547 2.187", "Ru -2.680 -1.547 -2.187", "Ru 0.000 -3.094 2.187", "Ru 2.680 -1.547 -2.187", "Ru -2.680 1.547 2.187", "Ru 0.000 3.094 -2.187", "Ru 4.015 2.318 0.000", "Ru 0.000 4.637 0.000", "Ru 2.677 -3.092 2.185", "Ru 1.339 -3.865 -2.185", "Ru 4.015 -2.318 0.000", "Ru -1.339 3.865 2.185", "Ru -2.677 3.092 -2.185", "Ru 1.339 0.773 4.376", "Ru -1.339 -0.773 -4.376", "Ru 0.000 -1.546 4.376", "Ru 1.339 -0.773 -4.376"]}, "run_times": ["r²SCAN relaxation of the perfect crystal, in VASP (1 atoms): 294 s on 16 vCPUs (AMD EPYC).", "r²SCAN relaxation of a fault, with single points of it and of the perfect crystal, in VASP (11 atoms): 1,839 s on 32 vCPUs (AMD EPYC).", "a search of a guest's sites and forms on the learned potential PET-MAD (132 atoms): 62 s on 16 vCPUs (AMD EPYC).", "r²SCAN runs of the wide cell without a guest, in VASP, 2 runs (132 atoms): 3,596 to 8,462 s each on 32 vCPUs (AMD EPYC).", "r²SCAN relaxation and single point of a guest at one site, in VASP, 5 runs (132 atoms): 5,195 to 10,232 s each on 32 vCPUs (AMD EPYC, Intel Xeon).", "PBEsol search for the perfect crystal's volume, in VASP (1 atoms): 49 s on 16 vCPUs (AMD EPYC).", "PBEsol single points on r²SCAN's structures, in VASP, 3 runs (132 atoms): 3,603 to 4,177 s each on 32 vCPUs (AMD EPYC).", "RPBE search for the perfect crystal's volume, in VASP (1 atoms): 65 s on 16 vCPUs (AMD EPYC).", "RPBE single points on r²SCAN's structures, in VASP, 3 runs (132 atoms): 3,329 to 4,374 s each on 32 vCPUs (AMD EPYC, Intel Xeon)."]}